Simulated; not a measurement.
{"film": "amorphous In–Ga–Sn oxide (In:Ga:Sn = 4:1:1)", "defect": "one added H", "series": "Added H atoms in amorphous In–Ga–Sn oxide (In:Ga:Sn = 4:1:1), from site to site", "method": "Plane-wave PAW DFT in our DFT code, at the one k-point (¼, ¼, ¼) and at the film's own fixed lattice. r²SCAN found the structures, with the middle of a smooth cutoff at 330 eV in the searches and then at 540 eV. HSE06, DD-PBE0 and HISS are single points at those structures, at 510 eV. DD-PBE0 has 1/ε∞ = 0.254 of exact exchange, by the film's calculated ε∞, and HISS is a double range-separated hybrid. An even number of electrons was relaxed without spin, and then tested for a lower magnetic state in r²SCAN, but in the hybrids only at saddles with a narrow gap. \"HSE06, relaxed\" is no single point, but has each structure converged again in HSE06. At each charge DFT relaxed starting structures about the site, and for a full shell that stayed there a learned potential proposed more. The lowest form at the site was taken, which needn't be the lowest in the cell. Where hops were searched, it then settled, step by step, into any lower minimum that it reaches with its electrons kept, either over less than 0.2 eV or, if that minimum is no hop away, by a way no higher than its lowest hop. Values are for the settled form unless they say otherwise. H was searched throughout one sphere, of radius 3.5 Å about an O, so its forms lie at different places. At +1 it's a hydroxyl. At −1 it was searched as H⁻ on metal, and separately as a hydroxyl beside two electrons that metals trap within 4.2 Å of the H, and a level takes the lower of those in each method unless it says otherwise. That second search mostly began by drawing two metals together as the O between them made way, or by making room for a lone pair on any Sn, Sb or Ge. It had no learned potential, hops or settling, so how fast its form arises is unknown, and charge 0 wasn't started from it. A hop moves an O or H by over 1.5 Å to another site, or changes what an H is bonded to. It keeps any trapped electrons at every minimum and saddle on its way, and in r²SCAN has a barrier back of at least 0.15 eV. Its barrier is r²SCAN's highest saddle over the start, with no zero-point energy or correction for images. Where it has several, those within 0.1 eV of that one were tested too, and some lower ones, as where its prefactor is large. Its rate adds the waiting time over any of them that lengthens the wait by a quarter or more in some method. An untested one may still be the slowest. A rate is along that one way, and counts no time in any minimum but the start. A hop's end may fall further. A single hop may be undone, so these aren't the activation energies of diffusion. Climbing-image nudged elastic bands (NEBs) ran towards the likeliest neighbouring minima. A saddle was sought at each hump, and any that converged was relaxed down both sides, until saddles, or NEBs with no hump, joined the two ends, or a few rounds had run. The lowest hops found are given, with each sort of end in turn. Rates are from harmonic transition-state theory with quantum modes and no thermal expansion, times Skodje and Truhlar's tunnelling factor for a parabolic barrier. A prefactor is one saddle's rate divided by exp(−barrier/kT), so it includes the zero-point energy, which the barrier leaves out. Every method's rate has r²SCAN's prefactor, in which any other mode within 15 cm⁻¹ of zero counts as 15. The modes are the whole cell's, at the lower cutoff. Structures and charges are r²SCAN's. A metal counts as bonded to O and to H within 2.65 and 2.45 Å for In, 2.35 and 2.2 Å for Ga and 2.6 and 2.35 Å for Sn. A bond to O is broken or made if it passes that by 0.15 Å on both sides. Coordinates are in Å from the O, the vacant site, the H or the middle of two H.", "film's_making": "The film is modelled by 6 cubic and periodic cells of 155 atoms, with no surface and no hydrogen of their own. They're fully oxidised (In at +3, Ga at +3, Sn at +4), so no cation dopes them, and they have no carriers. A learned potential cooled each from a melt, at 30 K/ps from 1,900 to 700 K, at no pressure. Its cations began mixed at random, and cells so small can't show whether they would separate. r²SCAN relaxed the cells to zero pressure, though a cube keeps a shear stress, mostly of 1 to 2 GPa, and aged them: it put a vacancy (neutral, and +2) or a proton at each O, or a hydride beside each metal atom, relaxed, undid that and relaxed again, and kept forms that were over 0.04 eV lower with no O–O or metal–metal bond. A wider search can still find lower ones. A sputtered or ALD film isn't made so, and its structure may differ.", "known_errors": "A random sample of defects was repeated, across some tens of amorphous oxides of In or Sn with various other cations. At the same structures, 55 r²SCAN barriers differed in VASP by 0.04 eV (root mean square; 5% of their mean). Against the RPA at the same structures, 227 barriers differed by 14% of their mean in r²SCAN, 8% in HSE06, 7% in DD-PBE0 and 18% in HISS (root mean squares). On average r²SCAN's were 7% lower, and HISS's 7% higher. The following tests are of the same methods in amorphous In–Ga–Zn oxides, and not in this film. At 34 sites r²SCAN's search was repeated with twice the effort and another seed. Of their 50 lowest barriers, 37 stayed within 0.05 eV. The rest moved by a median of 24%, and three several-fold, mostly as the defect began in another form. At the full cutoff and with opposite finite differences, 12 hops' r²SCAN prefactors moved by 0.08 of a decade (root mean square; 20%), but the harmonic approximation itself wasn't tested. Converged again in cells eight times as large, in r²SCAN at the lower cutoff, 61 barriers moved by 0.10 eV (root mean square; 12% of their mean), and most where the defect rearranges the film widely. Nine more had saddles whose filled level lay over r²SCAN's conduction edge or within 0.3 eV of it, and at least four of those ionised. Even with their electrons kept at the defect, the nine fell by 25% on average (17% in HSE06 at those structures), and two by over 75%. ", "lab_check": "Nothing that this method gives for defects in this film has been checked against measurements. Against six measured amorphous oxides with Sn or Mg, HSE06's gaps were on average 31% too narrow, and HISS's and DD-PBE0's 12 and 15% off (root mean squares). What follows is of the same method in oxides of In, Ga and Zn alone. We found no measurement of single hops in a film, or of H⁻'s, so only H⁺'s long-range diffusion was tested. For H⁺ in crystalline In₂O₃, HSE06's diffusivity at 450 °C was 6 times the measured one, within our bar of 30 times, but its activation energy was 44% (0.21 eV) too high, which misses our bar of 25%. In amorphous InGaZnO₄, HSE06's diffusivity (a geometric mean of eight cells) was off from four measured ones by a factor of 12 (from the logarithms' root mean square), within the bar of 30, being about 12 times too low at 100 °C and 19 times too high at 400. Its activation energy was 54% (0.44 eV) over the slope through those four, which misses the bar of 25%, and the other methods' were 46 to 68% over. The search was widened after the first comparison, in which HSE06 had a factor of 14 and 61%. The four are from one study, by way of a later paper's figure, of films rich in H whose ratio we took to be 1:1:1, and don't lie on one line: deuterium's slope up to 200 °C is 0.89 eV, and H's from 300 °C is 1.29. In crystalline ZnO, where we set no bar as measured slopes disagree, HSE06's diffusivity at 300 °C was about 85 times two measured ones, which traps may lower. Models of films' anneals and transistors' drift that were built on like calculations have missed their tests against measurements.", "cell": {"atoms": "In40 Ga10 Sn10 O95", "side_Å": 12.57, "film's_density_g/cm³": 6.61}, "site": "cell 6, site 123, an O that was chosen at random, apart from its cell's others", "charges": [{"charge": "+1", "start": {"hydrogen_is": "a hydroxyl", "hydrogen": [{"nearest_O_Å": 1.025, "next_O_Å": 1.46, "between_those_O_Å": 2.48, "nearest_O's_metals": "In at 2.17 Å (6 O), In at 2.19 Å (6 O), In at 2.45 Å (6 O)", "Bader_charge_e": 0.62}]}, "search": "17 relaxations at neighbouring places, 37 NEBs and 38 saddles, after pooling with another search in this cell", "hops": [{"hop": "the proton moves to another O", "saddles_on_the_way": 1, "H_moves_Å": [1.92], "film's_change": {"furthest_move": "O by 0.80 Å", "move_over_0.5_Å": "1 O and 1 In", "bonds_broken": "1 In–O", "bonds_made": "1 In–O and 1 Ga–O"}, "saddle": {"its_unstable_mode_moves_most": "H", "hydrogen": [{"nearest_O_Å": 1.109, "next_O_Å": 1.38, "between_those_O_Å": 2.48, "nearest_O's_metals": "Ga at 1.89 Å (5 O), In at 2.21 Å (5 O), Sn at 2.36 Å (6 O)", "Bader_charge_e": 0.62}], "atoms_within_3.5_Å_of_the_moving_H_xyz": "H 0.00 0.00 0.00; O 0.68 0.78 -0.40; O -0.90 -1.01 0.25; Ga -0.47 2.20 -0.89; In 1.73 -0.69 -1.67; O 0.07 1.33 2.17; In -0.95 -0.52 2.33; O -0.30 -0.65 -2.51; Sn -2.02 -0.88 -1.47; O -2.19 1.18 -0.92; O 1.35 -1.10 2.53; O 2.46 -2.04 -0.28; O 3.28 0.51 0.64; Sn 2.64 2.09 -0.41; In 2.13 0.90 2.52", "imaginary_wavenumber_cm⁻¹": 316}, "end": {"hydrogen_is": "a hydroxyl", "hydrogen": [{"nearest_O_Å": 0.993, "next_O_Å": 1.73, "between_those_O_Å": 2.72, "nearest_O's_metals": "Sn at 2.13 Å (6 O), In at 2.21 Å (6 O)", "Bader_charge_e": 0.6}]}, "end_over_the_start_eV": {"r²SCAN": 0.63, "HSE06": 0.55, "DD-PBE0": 0.55, "HISS": 0.49, "HSE06, relaxed": 0.55}, "barrier_eV": {"r²SCAN": 0.95, "HSE06": 0.9, "DD-PBE0": 0.9, "HISS": 0.86, "HSE06, relaxed": 0.89}, "barrier's_range_across_methods": {"eV": 0.09, "percent_of_their_mean": 9}, "zero-point_change_eV": -0.06, "rates": {"100 °C": {"prefactor_THz": 15.0, "log10_of_the_rate_per_second": {"r²SCAN": 0.4, "HSE06": 1.0, "DD-PBE0": 1.0, "HISS": 1.5, "HSE06, relaxed": 1.1}, "range_in_decades": 1.2, "H's_rate_over_D's": 2.1}, "250 °C": {"prefactor_THz": 8.5, "log10_of_the_rate_per_second": {"r²SCAN": 3.8, "HSE06": 4.3, "DD-PBE0": 4.3, "HISS": 4.6, "HSE06, relaxed": 4.4}, "range_in_decades": 0.8, "H's_rate_over_D's": 1.7}, "400 °C": {"prefactor_THz": 6.4, "log10_of_the_rate_per_second": {"r²SCAN": 5.7, "HSE06": 6.1, "DD-PBE0": 6.1, "HISS": 6.3, "HSE06, relaxed": 6.1}, "range_in_decades": 0.6, "H's_rate_over_D's": 1.5}}}, {"hop": "the proton moves to another O", "saddles_on_the_way": 3, "at_the_highest": "H turns on its O", "H_moves_Å": [4.72], "film's_change": {"furthest_move": "In by 0.34 Å"}, "saddle": {"its_unstable_mode_moves_most": "H", "hydrogen": [{"nearest_O_Å": 0.96, "next_O_Å": 2.27, "between_those_O_Å": 3.13, "nearest_O's_metals": "Ga at 1.97 Å (5 O), In at 2.19 Å (5 O)", "Bader_charge_e": 0.51}], "atoms_within_3.5_Å_of_the_moving_H_xyz": "H 0.00 0.00 0.00; O 0.77 0.36 -0.44; O -1.90 -1.24 -0.13; In -1.92 0.50 1.12; Ga 1.12 2.18 0.22; In -0.11 -2.52 -0.26; O -0.72 2.24 0.97; In 0.45 0.03 -2.58; O -0.85 -0.02 2.91; O -0.31 -1.93 -2.31; O -1.61 0.53 -2.61; O 1.83 -2.60 0.45; O -0.46 -2.62 1.81; O 2.19 -0.60 2.64; O -3.07 1.66 -0.22", "imaginary_wavenumber_cm⁻¹": 250}, "end": {"hydrogen_is": "a hydroxyl", "hydrogen": [{"nearest_O_Å": 0.979, "next_O_Å": 2.19, "between_those_O_Å": 3.04, "nearest_O's_metals": "Ga at 2.04 Å (5 O), In at 2.27 Å (6 O), In at 2.52 Å (6 O)", "Bader_charge_e": 0.59}]}, "end_over_the_start_eV": {"r²SCAN": 0.53, "HSE06": 0.5, "DD-PBE0": 0.5, "HISS": 0.46, "HSE06, relaxed": 0.49}, "barrier_eV": {"r²SCAN": 1.26, "HSE06": 1.17, "DD-PBE0": 1.17, "HISS": 1.09, "HSE06, relaxed": 1.15}, "barrier's_range_across_methods": {"eV": 0.18, "percent_of_their_mean": 15}, "zero-point_change_eV": 0.02, "other_saddles_that_slow_it": [{"over_r²SCAN's_highest_eV": {"r²SCAN": -0.2, "HSE06": -0.1, "DD-PBE0": -0.09, "HISS": 0.03}, "imaginary_wavenumber_cm⁻¹": 832, "zero-point_change_eV": -0.1, "prefactor_THz": {"100 °C": 87.0, "250 °C": 45.0, "400 °C": 32.0}}], "rates": {"100 °C": {"prefactor_THz": 3.3, "log10_of_the_rate_per_second": {"r²SCAN": -4.6, "HSE06": -3.3, "DD-PBE0": -3.3, "HISS": -2.2, "HSE06, relaxed": -3.0}, "range_in_decades": 2.4, "H's_rate_over_D's": 1.1}, "250 °C": {"prefactor_THz": 4.6, "log10_of_the_rate_per_second": {"r²SCAN": 0.5, "HSE06": 1.4, "DD-PBE0": 1.4, "HISS": 2.1, "HSE06, relaxed": 1.6}, "range_in_decades": 1.6, "H's_rate_over_D's": 1.1}, "400 °C": {"prefactor_THz": 5.7, "log10_of_the_rate_per_second": {"r²SCAN": 3.3, "HSE06": 4.0, "DD-PBE0": 4.0, "HISS": 4.5, "HSE06, relaxed": 4.1}, "range_in_decades": 1.2, "H's_rate_over_D's": 1.1}}, "notes": ["Its rates, and H's over D's (in r²SCAN), count the other saddle given too, while the barrier and the prefactor beside them are those of r²SCAN's highest alone. A height over it is from single points at both saddles, as the search left them, with spin tested only at a narrow gap. Relaxed HSE06 takes HSE06's."]}, {"hop": "the proton moves to another O", "saddles_on_the_way": 1, "H_moves_Å": [4.08], "film's_change": {"furthest_move": "O by 0.62 Å", "move_over_0.5_Å": "1 O", "bonds_broken": "1 In–O", "bonds_made": "1 Ga–O"}, "saddle": {"its_unstable_mode_moves_most": "H", "hydrogen": [{"nearest_O_Å": 1.123, "next_O_Å": 1.38, "between_those_O_Å": 2.36, "nearest_O's_metals": "Ga at 1.89 Å (6 O), In at 2.13 Å (5 O), Sn at 2.18 Å (6 O)", "Bader_charge_e": 0.61}], "atoms_within_3.5_Å_of_the_moving_H_xyz": "H 0.00 0.00 0.00; O 0.31 -0.45 0.98; O -0.85 0.95 -0.53; Ga -1.15 0.66 1.43; O -0.87 -2.28 -0.50; O 2.46 -0.33 -0.31; In 1.35 -2.14 0.20; Sn 2.08 0.74 1.41; O 0.61 2.14 1.45; Ga -1.66 1.22 -2.14; O 0.26 -0.58 -2.95; O -2.68 -0.49 1.30; O 1.40 2.39 -1.56; In 2.15 0.39 -2.31; Ga 0.60 3.17 -0.09", "imaginary_wavenumber_cm⁻¹": 562}, "end": {"hydrogen_is": "a hydroxyl", "hydrogen": [{"nearest_O_Å": 0.971, "next_O_Å": 2.02, "between_those_O_Å": 2.79, "nearest_O's_metals": "Ga at 1.87 Å (4 O), Ga at 1.96 Å (5 O)", "Bader_charge_e": 0.6}]}, "end_over_the_start_eV": {"r²SCAN": 0.17, "HSE06": 0.07, "DD-PBE0": 0.07, "HISS": -0.07, "HSE06, relaxed": 0.07}, "barrier_eV": {"r²SCAN": 1.4, "HSE06": 1.44, "DD-PBE0": 1.45, "HISS": 1.55, "HSE06, relaxed": 1.42}, "barrier's_range_across_methods": {"eV": 0.15, "percent_of_their_mean": 10}, "zero-point_change_eV": -0.11, "rates": {"100 °C": {"prefactor_THz": 590.0, "log10_of_the_rate_per_second": {"r²SCAN": -4.1, "HSE06": -4.7, "DD-PBE0": -4.8, "HISS": -6.1, "HSE06, relaxed": -4.4}, "range_in_decades": 2.0, "H's_rate_over_D's": 2.3}, "250 °C": {"prefactor_THz": 290.0, "log10_of_the_rate_per_second": {"r²SCAN": 1.0, "HSE06": 0.6, "DD-PBE0": 0.5, "HISS": -0.4, "HSE06, relaxed": 0.8}, "range_in_decades": 1.4, "H's_rate_over_D's": 1.8}, "400 °C": {"prefactor_THz": 210.0, "log10_of_the_rate_per_second": {"r²SCAN": 3.8, "HSE06": 3.5, "DD-PBE0": 3.5, "HISS": 2.7, "HSE06, relaxed": 3.7}, "range_in_decades": 1.1, "H's_rate_over_D's": 1.6}}}, {"hop": "the proton moves to another O", "saddles_on_the_way": 1, "H_moves_Å": [1.88], "film's_change": {"furthest_move": "In by 0.43 Å", "bonds_made": "1 Ga–O"}, "saddle": {"its_unstable_mode_moves_most": "H", "hydrogen": [{"nearest_O_Å": 1.101, "next_O_Å": 1.39, "between_those_O_Å": 2.47, "nearest_O's_metals": "Sn at 2.12 Å (6 O), Ga at 2.18 Å (5 O), In at 2.36 Å (6 O)", "Bader_charge_e": 0.6}], "atoms_within_3.5_Å_of_the_moving_H_xyz": "H 0.00 0.00 0.00; O -0.60 -0.06 -0.92; O 0.68 0.39 1.14; Ga 1.05 1.31 -1.35; O 2.26 0.00 -0.85; In 0.28 -1.47 1.98; In -0.45 2.05 1.50; In -2.57 -0.30 0.35; O -0.06 -2.64 0.08; O -0.16 2.60 -0.61; Sn -0.73 -1.99 -1.78; O -1.65 -0.40 2.32; O -2.55 1.76 0.21; O 1.01 -1.70 -2.80; O -2.62 -2.09 -0.78", "imaginary_wavenumber_cm⁻¹": 183}, "end": {"hydrogen_is": "a hydroxyl", "hydrogen": [{"nearest_O_Å": 0.977, "next_O_Å": 2.14, "between_those_O_Å": 2.76, "nearest_O's_metals": "Sn at 2.14 Å (6 O), Ga at 2.31 Å (5 O), In at 2.35 Å (6 O)", "Bader_charge_e": 0.58}]}, "end_over_the_start_eV": {"r²SCAN": 1.06, "HSE06": 1.0, "DD-PBE0": 0.99, "HISS": 0.94, "HSE06, relaxed": 0.99}, "barrier_eV": {"r²SCAN": 1.43, "HSE06": 1.41, "DD-PBE0": 1.42, "HISS": 1.49, "HSE06, relaxed": 1.41}, "barrier's_range_across_methods": {"eV": 0.07, "percent_of_their_mean": 5}, "zero-point_change_eV": -0.05, "rates": {"100 °C": {"prefactor_THz": 13.0, "log10_of_the_rate_per_second": {"r²SCAN": -6.2, "HSE06": -6.0, "DD-PBE0": -6.1, "HISS": -6.9, "HSE06, relaxed": -5.9}, "range_in_decades": 1.0, "H's_rate_over_D's": 1.7}, "250 °C": {"prefactor_THz": 8.7, "log10_of_the_rate_per_second": {"r²SCAN": -0.8, "HSE06": -0.7, "DD-PBE0": -0.7, "HISS": -1.4, "HSE06, relaxed": -0.7}, "range_in_decades": 0.7, "H's_rate_over_D's": 1.5}, "400 °C": {"prefactor_THz": 6.9, "log10_of_the_rate_per_second": {"r²SCAN": 2.1, "HSE06": 2.3, "DD-PBE0": 2.2, "HISS": 1.7, "HSE06, relaxed": 2.3}, "range_in_decades": 0.6, "H's_rate_over_D's": 1.3}}}, {"hop": "the proton moves to another O", "saddles_on_the_way": 2, "H_moves_Å": [4.06], "film's_change": {"furthest_move": "In by 1.06 Å", "move_over_0.5_Å": "1 In", "bonds_broken": "2 In–O", "bonds_made": "1 In–O"}, "saddle": {"its_unstable_mode_moves_most": "H", "hydrogen": [{"nearest_O_Å": 1.23, "next_O_Å": 1.25, "between_those_O_Å": 2.46, "nearest_O's_metals": "Ga at 1.90 Å (4 O), In at 2.24 Å (7 O), In at 2.25 Å (6 O)", "Bader_charge_e": 0.61}], "atoms_within_3.5_Å_of_the_moving_H_xyz": "H 0.00 0.00 0.00; O 0.23 0.85 -0.86; O -0.48 -0.83 0.80; In -1.03 -0.68 -1.93; In -0.60 0.79 2.21; O -2.50 0.13 -0.57; O 0.63 -1.99 -1.62; Ga -0.89 2.38 -0.85; O 1.51 0.05 2.31; O -1.44 2.35 0.97; Sn -2.50 -1.47 0.69; In 0.88 -2.03 2.09; In 2.21 1.23 -1.82; O 3.06 0.95 0.21; O -1.98 -2.55 -1.16", "imaginary_wavenumber_cm⁻¹": 1087}, "end": {"hydrogen_is": "a hydroxyl", "hydrogen": [{"nearest_O_Å": 0.981, "next_O_Å": 2.24, "between_those_O_Å": 2.81, "nearest_O's_metals": "Ga at 1.94 Å (4 O), In at 2.26 Å (6 O), In at 2.29 Å (7 O)", "Bader_charge_e": 0.62}]}, "end_over_the_start_eV": {"r²SCAN": 1.22, "HSE06": 1.25, "DD-PBE0": 1.25, "HISS": 1.31, "HSE06, relaxed": 1.22}, "barrier_eV": {"r²SCAN": 1.58, "HSE06": 1.64, "DD-PBE0": 1.65, "HISS": 1.8, "HSE06, relaxed": 1.62}, "barrier's_range_across_methods": {"eV": 0.21, "percent_of_their_mean": 13}, "zero-point_change_eV": -0.12, "rates": {"100 °C": {"prefactor_THz": 1700.0, "log10_of_the_rate_per_second": {"r²SCAN": -6.2, "HSE06": -7.0, "DD-PBE0": -7.1, "HISS": -9.1, "HSE06, relaxed": -6.6}, "range_in_decades": 2.9, "H's_rate_over_D's": 4.6}, "250 °C": {"prefactor_THz": 500.0, "log10_of_the_rate_per_second": {"r²SCAN": -0.6, "HSE06": -1.1, "DD-PBE0": -1.2, "HISS": -2.6, "HSE06, relaxed": -0.9}, "range_in_decades": 2.1, "H's_rate_over_D's": 2.7}, "400 °C": {"prefactor_THz": 290.0, "log10_of_the_rate_per_second": {"r²SCAN": 2.6, "HSE06": 2.1, "DD-PBE0": 2.1, "HISS": 1.0, "HSE06, relaxed": 2.3}, "range_in_decades": 1.6, "H's_rate_over_D's": 2.1}}}]}, {"charge": "−1", "start": {"hydrogen_is": "H on metal", "hydrogen": [{"nearest_O_Å": 2.262, "its_metals": "In at 1.76 Å (5 O), In at 2.32 Å (6 O)", "Bader_charge_e": -0.4}]}, "search": "22 relaxations at neighbouring places, 14 NEBs and 19 saddles", "ionising": "It can give electrons to the conduction band, as it becomes a hydroxyl. In r²SCAN the lowest such way found has its top 0.40 eV over the start. That is only an upper bound, and has no rate, since the band lies well over its true edge at this k-point. That way is lower than any hop that was found at this charge, so in r²SCAN it would probably ionise first.", "hops": [{"hop": "H moves among the metals", "saddles_on_the_way": 2, "H_moves_Å": [2.65], "film's_change": {"furthest_move": "O by 0.64 Å", "move_over_0.5_Å": "1 O and 1 Ga", "bonds_broken": "1 In–O and 1 Ga–O"}, "saddle": {"its_unstable_mode_moves_most": "H", "hydrogen": [{"nearest_O_Å": 2.325, "its_metals": "Ga at 1.72 Å (4 O), Ga at 2.01 Å (4 O)", "Bader_charge_e": -0.5}], "atoms_within_3.5_Å_of_the_moving_H_xyz": "H 0.00 0.00 0.00; Ga 0.31 1.28 -1.11; Ga 0.77 0.70 1.71; O 1.44 1.80 0.32; O -0.65 -0.45 2.32; O 1.13 -2.17 0.58; O -2.11 -1.45 0.10; O -1.30 2.18 -0.49; O -0.37 0.42 -2.62; Sn -0.70 -2.33 1.49; In -1.93 -0.86 -1.98; O 2.17 -0.34 -1.91; Sn 1.61 -2.33 -1.39; O 2.25 -0.20 2.35; In -1.98 2.15 1.50; O -0.44 -2.41 -2.27; O -0.07 2.16 2.75", "imaginary_wavenumber_cm⁻¹": 93}, "end": {"hydrogen_is": "H on metal", "hydrogen": [{"nearest_O_Å": 2.286, "its_metals": "Ga at 1.60 Å (4 O), In at 2.38 Å (6 O)", "Bader_charge_e": -0.48}]}, "end_over_the_start_eV": {"r²SCAN": 0.28, "HSE06": 0.38, "DD-PBE0": 0.38, "HISS": 0.49}, "barrier_eV": {"r²SCAN": 0.44, "HSE06": 0.57, "DD-PBE0": 0.58, "HISS": 0.75, "HSE06, relaxed": 0.6}, "barrier's_range_across_methods": {"eV": 0.31, "percent_of_their_mean": 52}, "zero-point_change_eV": -0.03, "rates": {"100 °C": {"prefactor_THz": 2.5, "log10_of_the_rate_per_second": {"r²SCAN": 6.4, "HSE06": 4.7, "DD-PBE0": 4.5, "HISS": 2.2, "HSE06, relaxed": 4.3}, "range_in_decades": 4.2, "H's_rate_over_D's": 1.0}, "250 °C": {"prefactor_THz": 2.0, "log10_of_the_rate_per_second": {"r²SCAN": 8.0, "HSE06": 6.8, "DD-PBE0": 6.7, "HISS": 5.0, "HSE06, relaxed": 6.5}, "range_in_decades": 3.0, "H's_rate_over_D's": 1.0}, "400 °C": {"prefactor_THz": 1.9, "log10_of_the_rate_per_second": {"r²SCAN": 8.9, "HSE06": 8.0, "DD-PBE0": 7.9, "HISS": 6.6, "HSE06, relaxed": 7.8}, "range_in_decades": 2.3, "H's_rate_over_D's": 1.0}}, "notes": ["At the end, relaxing in HSE06 led to another structure, with a move of 1.0 Å, so that has no value."]}]}], "note_on_the_runs": "A run of rough relaxations has up to four, with the time of all and the steps of the longest.", "run_times": ["rough r²SCAN relaxations of a search, in our DFT code, 11 runs (156 atoms): 124 to 1,025 s each on 4 vCPUs (AMD EPYC, Intel Xeon).", "rough r²SCAN bands, with their saddles and descents, in our DFT code, 51 runs (156 atoms): 250 to 4,731 s each on 4 vCPUs (AMD EPYC, Intel Xeon).", "r²SCAN saddle search and single point, in our DFT code, 7 runs (156 atoms): 251 to 492 s each on 8 vCPUs (AMD EPYC, AMD EPYC 9755, Intel Xeon).", "a rough r²SCAN saddle and its descents, in our DFT code, 2 runs (156 atoms): 290 to 739 s each on 4 vCPUs (AMD EPYC, Intel Xeon).", "single points in HSE06, DD-PBE0, HISS, with the search for lower states, in our DFT code, 12 runs (156 atoms): 37 to 55 s each on one H100.", "HSE06 saddle search and single point, in our DFT code, 6 runs (156 atoms): 28 to 36 s each on one H100.", "r²SCAN relaxation and single point, in our DFT code, 6 runs (156 atoms): 198 to 803 s each on 8 vCPUs (AMD EPYC, AMD EPYC 9755, Intel Xeon).", "HSE06 relaxation and single point, in our DFT code, 6 runs (156 atoms): 22 to 36 s each on one H100.", "the whole cell's rough r²SCAN force constants, by finite differences, in our DFT code, 9 runs (156 atoms): 151 to 243 s each on one H100.", "single points in r²SCAN, HSE06, DD-PBE0, HISS, with the search for lower states, in our DFT code, 2 runs (156 atoms): 38 to 43 s each on one H100."]}